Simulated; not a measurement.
{"formula": "CrGe", "space_group": "Amm2", "property": "orbital make-up of the electronic states", "method": {"name": "r²SCAN, with Löwdin's projections of the states", "program": "our DFT code", "known_error": "In our tests on 61 crystals, our DFT code and VASP agreed within 0.05 eV on a centre and 1 point on a share nine times in ten, but another choice of orbitals often changes a share by 10 to 60% of itself, and typically moves a centre by 0.1 eV, or by 0.3 for an early metal's d and 0.7 for a metal's p."}, "notes": ["Our DFT code projects the states on free atoms' orbitals, made orthogonal by Löwdin's method, and our own script averages over energy, so counts and shares are approximate.", "A shell's centre is the mean energy of the middle 80% of its filled states, over all its element's atoms, and its marks are the means around their 10% and 90% points. Its count includes its share of the bonds, so a formally empty shell has one too.", "Energies are from the Fermi level, and states are counted down to −17 eV. A shell may have gaps between its marks, so its centre is a mean and needn't be a level. Weight in a distant band can pull a mark far out, and the centre too.", "Densities of states are of both spins, and are converged to about 5%, except beside narrow peaks and in dips. Those at the Fermi level are averaged over about 0.1 eV, so beside a steep edge they take in its tail.", "The rest of the states lies in shells that aren't named, such as most elements' outer s, or in no orbital, as between the atoms. Most metals' empty p shells aren't projected on, so their neighbours' counts and shares take in part of that weight.", "The remaining notes are on the crystal's structure and ground state.", "r²SCAN puts the magnetic metals Cr, Fe and Co too low in energy beside many of their compounds, so one that has been made can seem unstable, most of all where that element is among its competing phases.", "r²SCAN can give a metal moments that are too large, or that the real one lacks, and can choose the wrong order."], "caution": "The crystal's structure or ground state is in some doubt; see the notes after the results.", "values": {"filled_shells": {"Cr 3d": {"electrons_per_atom": 5.1, "centre_eV": -2.22, "lower_mark_eV": -4.7, "upper_mark_eV": -0.5}, "Ge 4s": {"electrons_per_atom": 1.4, "centre_eV": -8.86, "lower_mark_eV": -10.7, "upper_mark_eV": -5.1}, "Ge 4p": {"electrons_per_atom": 2.8, "centre_eV": -3.18, "lower_mark_eV": -6.4, "upper_mark_eV": -1.0}}, "states_at_the_fermi_level_per_eV_per_atom": 0.55, "mean_states_per_eV_per_atom_in_ranges_from_the_fermi_level": {"−1.5 to 0 eV": 0.63, "−0.3 to 0 eV": 0.77, "0 to 0.3 eV": 0.38, "0 to 1.5 eV": 0.6}, "shares_at_the_fermi_level_percent": {"Cr 3d": 63, "Ge 4p": 30, "Ge 4s": 3, "the rest": 3}, "states_at_the_fermi_level_per_eV_per_atom_of_its_element": {"Cr 3d": 0.7, "Ge 4s": 0.037, "Ge 4p": 0.33}}, "structure": {"cell": {"a": 4.158, "b": 9.142, "c": 5.114}, "sites": [["Cr", "2a", 0, 0, 0], ["Cr", "4d", 0, 0.2426, 0.217], ["Ge", "2a", 0, 0, 0.5029], ["Ge", "4e", 0.5, 0.1634, 0.9613]], "relaxed_in": "r²SCAN", "starting_structure": "a calculated one from the Alexandria database"}, "ground_state": {"method": "r²SCAN", "program": "our DFT code", "energy_above_hull_meV_per_atom": 57, "magnetic_order": "antiferromagnetic", "kind_of_order_is_decided_in_this_method": false}, "notes_on_the_results": {"notes": ["Within 1.5 eV of the Fermi level the density of states, per eV and atom and averaged over about 0.1 eV, is highest (1.09) at the lower end of that range. Within 1.5 eV of the Fermi level it is lowest (0.27) at +0.25 eV.", "The remaining notes are on the crystal's structure and ground state.", "The crystal's relaxation began in space group P6/mmm with 6 atoms in the primitive cell, and didn't keep that symmetry.", "The magnetic order is undecided, since the lowest states are too close to rank with confidence.", "A non-collinear magnetic order, of which none was calculated, is likely to be lower."]}, "run_times": {"this_property": ["Our DFT code, r²SCAN single point with density of states (12 atoms, 252 k-points, 1,664-point k-mesh for the density of states, spin-polarised): 68 s on 16 vCPUs (AMD EPYC)."]}}